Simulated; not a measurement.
{"formula": "Ir3Si4", "space_group": "Pnma", "property": "Bader charges", "method": {"name": "r²SCAN, with Bader's analysis of the density", "program": "our DFT code", "known_error": "In our tests on over 100 crystals, our DFT code's and VASP's mean charges of an element differed by 0.01 e in the median, and by about 0.3 e at most, in perchlorates, where our DFT code's match a calculation with all the electrons."}, "notes": ["Sites are numbered by element in the order of the structure's list, and are given only where an element's atoms differ by 0.05 e or more.", "A Bader charge is not an oxidation state: in a salt it's usually smaller, and in an alloy it also counts how the atoms share the space.", "Our own script averages the atoms' charges, and gives any maximum of the density on a bond between two like atoms of a non-metal or metalloid to those atoms.", "Electrons between the atoms, as in an electride, count as an atom's unless the density has a maximum there.", "The values leave out spin–orbit coupling."], "structure": {"cell": {"a": 18.9, "b": 3.7, "c": 5.808}, "sites": [["Ir", "4c", 0.0314, 0.25, 0.1964], ["Ir", "4c", 0.1762, 0.25, 0.0012], ["Ir", "4c", 0.3262, 0.25, 0.1069], ["Si", "4c", 0.1437, 0.25, 0.3885], ["Si", "4c", 0.2699, 0.25, 0.7175], ["Si", "4c", 0.4092, 0.25, 0.4227], ["Si", "4c", 0.4503, 0.25, 0.9737]], "relaxed_in": "r²SCAN", "starting_structure": "a calculated one from the Materials Project"}, "values": {"mean_charges_e": {"Ir": -1.76, "Si": 1.32}, "charges_of_unlike_sites_e": {"Ir1": -1.66, "Ir2": -1.59, "Ir3": -2.02, "Si1": 1.93, "Si2": 1.1, "Si3": 1.0, "Si4": 1.25}, "mean_basin_volumes_Å3": {"Ir": 21.1, "Si": 9.5}}, "ground_state": {"method": "r²SCAN", "program": "our DFT code", "energy_above_hull_meV_per_atom": 0, "magnetic_order": "none"}, "run_times": {"this_property": ["Our DFT code, r²SCAN single point with Bader charges (28 atoms, 216 k-points): 39 s on 16 vCPUs (AMD EPYC)."]}}